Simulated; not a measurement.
{"formula": "MoO3", "space_group": "Pna2_1", "property": "relaxed structure and formation energy", "method": {"name": "r²SCAN", "program": "dft", "known_error": "On oxides and halides in our tests, it missed measured formation enthalpies by 0.07 eV per atom and volumes by 1% on average. Its competing phases and elements may have used any of our builds. Put on one zero, their energies agreed within 0.13 meV per atom in nine of ten, but about one magnetic run in fifty ended in another state."}, "notes": ["A learned potential took the relaxation's first steps, and DFT finished it. No distortion of lower symmetry was looked for, except any that an order of spins or orbitals brings, so the crystal may be unstable against one.", "The hull is built from a list of measured and predicted phases of these elements, in the same method. Most of those were relaxed by a learned potential and then loosely by DFT, which in a few left the potential's cell as it was.", "In our tests the cohesive energies of 22 transition metals missed by 0.4 eV per atom on average, and a compound carries its elements' errors in proportion.", "A label such as O1 counts that element's sites, in the structure's order.", "The formation energy is relative to bcc Mo and O₂ molecules.", "The gap in r²SCAN is typically 20 to 30% too narrow, by our tests."], "structure": {"cell": {"a": 5.587, "b": 5.423, "c": 7.164}, "sites": [["Mo", "4a", 0.0834, 0.006, 0], ["O", "4a", 0.0083, 0.9309, 0.2479], ["O", "4a", 0.1987, 0.2867, 0.4594], ["O", "4a", 0.2512, 0.7711, 0.5362]], "relaxed_in": "r²SCAN", "before_relaxation": {"source": "a calculated one from the Alexandria database", "space_group": "Pna2_1", "cell": {"a": 5.675, "b": 5.529, "c": 7.392}, "sites": [["Mo", "4a", 0.0738, 0.0021, 0], ["O", "4a", 0.0028, 0.9456, 0.2487], ["O", "4a", 0.2201, 0.2667, 0.4693], ["O", "4a", 0.2403, 0.7554, 0.528]]}}, "values": {"formation_energy_eV_per_atom": -2.069, "energy_above_hull_meV_per_atom": 0, "cohesive_energy_eV_per_atom": 5.61, "band_gap_eV": 2.19, "gap_is_direct": false, "least_direct_gap_eV": 2.24, "density_g_per_cm3": 4.41, "volume_Å3_per_atom": 13.57, "magnetic_order": "none", "dimensions_of_bonding": 3, "is_polar": true, "nearest_neighbours_Å": {"Mo–O": 1.73}, "neighbours": {"Mo": "6 O (4 at 1.73 to 1.91 and 2 at 2.24 to 2.26 Å) [MoO₆ octahedron, uneven bonds, angles 78 to 103°]", "O1": "2 Mo at 1.87 and 1.91 Å (157° apart)", "O2": "2 Mo at 1.73 and 2.26 Å (163° apart)", "O3": "2 Mo at 1.73 and 2.24 Å (151° apart)"}, "shortest_distances_of_other_pairs_Å": {"Mo–Mo": 3.7}, "lowest_mixture_of_other_formulas": [{"formula": "Mo9O26", "space_group": "P2/c", "share_of_atoms": 0.972, "formation_energy_eV_per_atom": -2.093, "structure_is_from": "the Materials Project"}, {"formula": "O2", "space_group": "C2/m", "share_of_atoms": 0.028, "formation_energy_eV_per_atom": -0.028, "structure_is_from": "the Materials Project"}], "energy_above_that_mixture_meV_per_atom": -33}, "measured": ["Measured on MoO3 (orthorhombic alpha-MoO3, Pnma): band gap 3.2 eV.", "Measured on MoO3 (Pnma): band gap 2.9 eV (crystalline).", "Measured on MoO3 (orthorhombic, Pnma): cohesive energy 2136 kJ/mol, or 5.535 eV per atom (atomization energy at 0 K).", "Measured on MoO3 (rhombic, Pnma): cohesive energy 5.5367 eV per atom (0 K).", "Measured on MoO3 (molybdite, Pnma): density 4.71 g/cm³ (299 K, X-ray density).", "Measured on MoO3 (Pnma): density 4.7 g/cm³ (given as relative density).", "Measured on MoO3 (molybdite, orthorhombic, Pnma): density 4.692 g/cm³ (294 K).", "Measured on MoO3 (molybdite, Pnma): formation enthalpy -745.2 kJ/mol (298 K).", "Measured on MoO3 (Pnma): formation enthalpy -755.3 kJ/mol (298 K).", "Measured on MoO3 (Pnma): formation enthalpy -745.3 kJ/mol (298 K, Kubaschewski thermochemical tables).", "Measured on MoO3 (Pnma): optical gap 3.05 eV.", "Measured on MoO3 (orthorhombic alpha-MoO3, Pnma): smallest direct gap 3.2 eV (nanostructure, diffuse reflectance spectroscopy).", "Measured on MoO3 (Pnma): volume 12.68 Å³/atom (diffraction).", "Measured on MoO3 (Pnma): volume 12.69 Å³/atom (diffraction)."], "notes_on_the_results": {"notes": ["Through its 6 O, Mo shares corners with 6 Mo (Mo–O–Mo 151 to 163°).", "Another structure of this formula, one from the Materials Project in space group P2_1/c, is level with the crystal, and has nearly the same volume.", "Another structure of this formula, a measured one (COD 9014987) in space group Pnma, lies 28 meV per atom above the crystal.", "No moments survive from a start with parallel spins.", "The band gap is indirect, from Γ to a point near k = (0.5, 0.5, 0.13). The least direct gap lies at a point near k = (0.5, 0.5, 0.13). Here k is in the reciprocal axes of the conventional cell."]}, "run_times": {"relaxation_and_ground_state": ["The learned potential PET-MAD, first guess at the structure, which DFT may not use (16 atoms): 13 s on 4 vCPUs (AMD EPYC).", "r²SCAN single point, 2 runs (16 atoms): 13 s (48 k-points, spin-polarised) and 16 s (200 k-points) on 4 vCPUs (AMD EPYC).", "r²SCAN relaxation (16 atoms, 48 k-points, 9 steps): 21 s on 4 vCPUs (AMD EPYC).", "r²SCAN single point with band energies (16 atoms, 48 k-points, bands at 73 k-points): 9 s on 16 vCPUs (AMD EPYC).", "r²SCAN single point with band energies (16 atoms, 48 k-points, bands at 31 k-points): 13 s on 4 vCPUs (AMD EPYC).", "Together these used 7.5 vCPU-minutes."]}}